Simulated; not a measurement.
{"material": "amorphous Hf₉₄Nb₆ oxide", "family": "optical oxide films and glasses", "design": {"base": "Hf", "second": "Nb", "second_percent": 6, "third": null, "third_percent": 0, "fourth": null, "fourth_percent": 0}, "nominal_atomic_percent": {"Hf": 31.02, "Nb": 1.98, "O": 67.0}, "method": "The learned potential PET-MAD-S 1.6 cooled 6 melts of about 100 atoms (starting temperature 4200 to 4500 K) at 92 to 99 K/ps, with its pressure corrected to DFT's, to 45% of their starting temperature, and then to 300 K in a few ps. r²SCAN+rVV10 then relaxed each glass's atoms and volume at 0 K. Springs kept the hot anions from pairing. So fast a quench leaves more disorder than a real glass has, and the composition may really crystallise or unmix. VASP then calculated the cells in r²SCAN+rVV10 at one k-point, without spin. A cell counts as relaxed if no force is over 0.15 eV/Å. A learned potential proposes how the ions follow a strain or a field, and directions in which it slides are pinned. That can leave one cell's modulus a fifth too high. The moduli are Voigt's averages, an upper bound. Neighbours are counted within 1.32 times the cation's usual distance to its three nearest anions, and their means are over the cations. The mean bond length averages each kind of bond's median. The formation energy is from the elements' crystals and molecules, whose runs had their own cutoff and k-meshes, with no correction. The electrons' responses are plain r²SCAN's. The spectrum is of independent electrons on a finer mesh, with the empty bands raised by HSE06's shift. Tauc's line is fitted where α is 30,000 to 200,000 per cm, and no gap is given where it ends well below the cells' lowest transitions. The index is at 633 nm, from ε∞ in a finite field, with that spectrum's dispersion.", "check_against_measurements": {"summary": "Against measurements on dense films and bulk glasses of oxides and oxynitrides, this method's mean error, and its root-mean-square error in a change, were: density 1% low and 5% (45 cases); Young's modulus 18% low and 21% (29 cases); index 1% high and 3% (34 cases); dielectric constant κ 3% low and 37% (76 cases); Tauc gap 13% low and 23% (31 cases, and 1 with no value). Over amorphous materials of all sorts, they were 1% high and 2% for 50 bond lengths, and 1% high and 13% for 53 coordination numbers. No formation energy or thermal conductivity was compared.", "properties": {"density": {"bar": "met", "least_change_taken_as_resolved": "12%"}, "Young's modulus": {"bar": "missed, with an error in a change of 21% (23% among films), against a bar of 11% and 64% for predicting no change", "least_change_taken_as_resolved": "26%"}, "refractive index": {"bar": "missed, with an error in a change of 4.1% among films, against a bar of 3.5% and 19% for predicting no change", "least_change_taken_as_resolved": "7%"}, "dielectric constant κ": {"bar": "missed, with an error in a change of 37% (45% among films), against a bar of 15% and 90% for predicting no change", "least_change_taken_as_resolved": "57%"}, "Tauc gap": {"bar": "missed, with an error in a change of 23%, against a bar of 9% and 39% for predicting no change", "least_change_taken_as_resolved": "26%"}, "mean bond length": {"bar": "missed, with an error in a change of 2.7% among films, against a bar of 2% and 22% for predicting no change", "least_change_taken_as_resolved": "4%"}, "mean coordination number": {"bar": "missed, with an error in a change of 13% (15% among films), against a bar of 10% and 69% for predicting no change", "least_change_taken_as_resolved": "17%"}}}, "density_g_per_cm3": {"mean": 9.279, "standard_error": 0.103, "cells": 6}, "youngs_modulus_gpa": {"mean": 158.837, "standard_error": 4.727, "cells": 6}, "refractive_index": {"mean": 2.115, "standard_error": 0.018, "cells": 4}, "static_dielectric_constant": {"mean": 18.846, "standard_error": 0.813, "cells": 4}, "tauc_gap_ev": {"mean": 4.768, "standard_error": 0.078, "cells": 4}, "mean_coordination": {"mean": 6.556, "standard_error": 0.08, "cells": 6}, "mean_bond_length_angstrom": {"mean": 2.106, "standard_error": 0.005, "cells": 6}, "formation_energy_ev_per_atom": {"mean": -3.677, "standard_error": 0.003, "cells": 6}, "reuss_lower_bound_on_youngs_modulus_gpa": 144.08, "neighbours": {"Hf": {"O": {"number": 6.591, "median_distance_angstrom": 2.112}}, "Nb": {"O": {"number": 6.0, "median_distance_angstrom": 2.012}}, "O": {"Hf": {"number": 3.05, "median_distance_angstrom": 2.112}, "Nb": {"number": 0.179, "median_distance_angstrom": 2.012}}}, "spectrum": {"note": "Near and below the gap it includes the defect states that so fast a quench leaves.", "photon_energy_ev": [3.8, 4.3, 4.8, 5.3, 5.8, 6.3, 6.8, 7.3, 7.8], "epsilon_2": [0.0, 0.011, 0.058, 0.252, 0.689, 1.447, 2.599, 3.882, 4.959]}, "notes_on_the_results": {"remarks": ["HSE06's highest filled and lowest empty levels at Γ, which may be a defect's, lie 4.27, 4.46, 4.69, 4.13 eV apart in the cells. It puts the six levels on each side of the gap 1.12 eV further apart, on average, than r²SCAN does.", "Tauc's line is fitted to the cells' mean r²SCAN spectrum of independent electrons, raised by that much, where α is 30,000 to 200,000 cm⁻¹. α first reaches 10,000 cm⁻¹ at 5.00 eV and 100,000 cm⁻¹ at 5.95 eV.", "The cells' own indices are 2.154, 2.078, 2.136, 2.090, and those cells' mean density is 9.221 g/cm³."]}, "run_times": ["melt and quench on the learned potential PET-MAD-S 1.6, 4 runs (100 atoms): 3,300 to 4,284 s each on 4 vCPUs (Intel Xeon).", "r²SCAN+rVV10 relaxation in VASP, 6 runs (100 atoms): 268 to 524 s each on 16 vCPUs (AMD EPYC, Intel Xeon).", "r²SCAN response to a field in VASP, 4 runs (100 atoms): 1,040 to 2,242 s each on 16 vCPUs (AMD EPYC, Intel Xeon).", "r²SCAN+rVV10 force constants in VASP, 4 runs (100 atoms): 522 to 935 s each on 16 vCPUs (AMD EPYC, Intel Xeon).", "r²SCAN+rVV10 elastic constants in VASP, 6 runs (100 atoms): 905 to 1,757 s each on 16 vCPUs (AMD EPYC, Intel Xeon).", "HSE06 levels in VASP, 4 runs (100 atoms): 203 to 335 s each on 16 vCPUs (AMD EPYC, Intel Xeon).", "r²SCAN optical spectrum in VASP, 4 runs (100 atoms): 559 to 708 s each on 16 vCPUs (AMD EPYC, Intel Xeon).", "melt and quench on the learned potential PET-MAD-S 1.6 (with VASP's single points, to correct its pressure), 2 runs (100 atoms): 9,085 to 9,542 s each on 4 vCPUs (AMD EPYC)."]}